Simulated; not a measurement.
{"formula": "Mg4NiCu", "space_group": "P4/mcc", "property": "Bader charges", "method": {"name": "r²SCAN, with Bader's analysis of the density", "program": "our DFT code", "known_error": "In our tests on over 100 crystals, our DFT code's and VASP's mean charges of an element differed by 0.01 e in the median, and by about 0.3 e at most, in perchlorates, where our DFT code's match a calculation with all the electrons."}, "notes": ["A Bader charge is not an oxidation state: in a salt it's usually smaller, and in an alloy it also counts how the atoms share the space.", "Our own script averages the atoms' charges, and gives any maximum of the density on a bond between two like atoms of a non-metal or metalloid to those atoms.", "Electrons between the atoms, as in an electride, count as an atom's unless the density has a maximum there."], "values": {"mean_charges_e": {"Mg": 1.33, "Ni": -2.98, "Cu": -2.35}, "mean_basin_volumes_Å3": {"Mg": 8.7, "Ni": 35.8, "Cu": 33.4}}, "structure": {"cell": {"a": 6.299, "c": 5.241}, "sites": [["Mg", "8m", 0.1648, 0.321, 0], ["Ni", "2a", 0, 0, 0.25], ["Cu", "2c", 0.5, 0.5, 0.25]], "relaxed_in": "r²SCAN", "starting_structure": "a calculated one from the Alexandria database"}, "ground_state": {"method": "r²SCAN", "program": "our DFT code", "energy_above_hull_meV_per_atom": 11, "magnetic_order": "none"}, "notes_on_the_results": {"notes": ["The remaining notes are on the crystal's structure and ground state.", "The crystal lies 11 meV per atom above another structure of this formula, one from the Materials Project in space group P6_222."]}, "run_times": {"this_property": ["Our DFT code, r²SCAN single point with Bader charges (12 atoms, 432 k-points): 31 s on 4 vCPUs (AMD EPYC)."]}}